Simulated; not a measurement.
{"formula": "Y6CuBi2", "space_group": "P-62m", "property": "orbital make-up of the electronic states", "method": {"name": "r²SCAN+rVV10, with Löwdin's projections of the states", "program": "our DFT code", "known_error": "In our tests on 61 crystals, our DFT code and VASP agreed within 0.05 eV on a centre and 1 point on a share nine times in ten, but another choice of orbitals often changes a share by 10 to 60% of itself, and typically moves a centre by 0.1 eV, or by 0.3 for an early metal's d and 0.7 for a metal's p."}, "notes": ["Our DFT code projects the states on free atoms' orbitals, made orthogonal by Löwdin's method, and our own script averages over energy, so counts and shares are approximate.", "A shell's centre is the mean energy of the middle 80% of its filled states, over all its element's atoms, and its marks are the means around their 10% and 90% points. Its count includes its share of the bonds, so a formally empty shell has one too.", "Energies are from the Fermi level, and states are counted down to −12 eV, or −17 for Y 4d, Bi 6s and Bi 6p. A shell may have gaps between its marks, so its centre is a mean and needn't be a level. Weight in a distant band can pull a mark far out, and the centre too.", "Densities of states are of both spins, and are converged to about 5%, except beside narrow peaks and in dips. Those at the Fermi level are averaged over about 0.1 eV, so beside a steep edge they take in its tail.", "The rest of the states lies in shells that aren't named, such as most elements' outer s, or in no orbital, as between the atoms. Most metals' empty p shells aren't projected on, so their neighbours' counts and shares take in part of that weight.", "The d shell of Y is wide enough to take in part of the neighbours' states, so its weight in the filled states and at the Fermi level can be too high.", "These states are calculated without spin–orbit coupling, which would split Bi 6p.", "The remaining notes are on the crystal's structure and ground state.", "r²SCAN+rVV10 can give a metal moments that are too large, or that the real one lacks, and can choose the wrong order."], "structure": {"cell": {"a": 8.367, "c": 4.17}, "sites": [["Y", "3f", 0.4051, 0, 0], ["Y", "3g", 0.7621, 0, 0.5], ["Cu", "1a", 0, 0, 0], ["Bi", "2d", "1/3", "2/3", 0.5]], "relaxed_in": "r²SCAN+rVV10", "starting_structure": "a calculated one from the Alexandria database"}, "values": {"filled_shells": {"Y 4d": {"electrons_per_atom": 2.1, "centre_eV": -1.7, "lower_mark_eV": -4.6, "upper_mark_eV": -0.3}, "Cu 3d": {"electrons_per_atom": 9.6, "centre_eV": -3.2, "lower_mark_eV": -3.5, "upper_mark_eV": -3.0}, "Bi 6s": {"electrons_per_atom": 1.6, "centre_eV": -11.51, "lower_mark_eV": -11.8, "upper_mark_eV": -10.4}, "Bi 6p": {"electrons_per_atom": 3.8, "centre_eV": -3.16, "lower_mark_eV": -4.4, "upper_mark_eV": -1.5}}, "states_at_the_fermi_level_per_eV_per_atom": 0.61, "mean_states_per_eV_per_atom_in_ranges_from_the_fermi_level": {"−1.5 to 0 eV": 0.74, "−0.3 to 0 eV": 0.52, "0 to 0.3 eV": 0.89, "0 to 1.5 eV": 0.88}, "shares_at_the_fermi_level_percent": {"Y 4d": 83, "Bi 6p": 3, "Cu 3d": 3, "the rest": 10}, "states_at_the_fermi_level_per_eV_per_atom_of_its_element": {"Y 4d": 0.76, "Cu 3d": 0.14, "Bi 6s": 0.013, "Bi 6p": 0.096}}, "ground_state": {"method": "r²SCAN+rVV10", "program": "our DFT code", "energy_above_hull_meV_per_atom": 0, "magnetic_order": "ferromagnetic"}, "notes_on_the_results": {"notes": ["Within 1.5 eV of the Fermi level the density of states, per eV and atom and averaged over about 0.1 eV, is highest (1.22) at +0.60 eV. Within 1.5 eV of the Fermi level it is lowest (0.46) at −0.35 eV."]}, "run_times": {"this_property": ["Our DFT code, r²SCAN+rVV10 single point with density of states (9 atoms, 225 k-points, 1,296-point k-mesh for the density of states, spin-polarised): 43 s on 16 vCPUs (AMD EPYC)."]}}